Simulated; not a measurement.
{"material": "amorphous Sn₃₅Zn₃₅In₃₀ oxide", "family": "amorphous oxide semiconductors", "design": {"base": "Zn", "second": "Sn", "second_percent": 35, "third": "In", "third_percent": 30, "fourth": null, "fourth_percent": 0}, "nominal_atomic_percent": {"In": 12.0, "O": 60.0, "Sn": 14.0, "Zn": 14.0}, "method": "One cell of this glass, which learned potentials quenched from the melt and DFT then relaxed. One cell's values scatter about the glass's. Springs kept the hot anions from pairing. So fast a quench leaves more disorder than a real glass has, and the composition may really crystallise or unmix. VASP then calculated the cells in r²SCAN+rVV10 at one k-point, without spin. A cell counts as relaxed if no force is over 0.15 eV/Å. A learned potential proposes how the ions follow a strain or a field, and directions in which it slides are pinned. That can leave one cell's modulus a fifth too high. The moduli are Voigt's averages, an upper bound. Neighbours are counted within 1.32 times the cation's usual distance to its three nearest anions, and their means are over the cations. The mean bond length averages each kind of bond's median. The formation energy is from the elements' crystals and molecules, whose runs had their own cutoff and k-meshes, with no correction. The electrons' responses are plain r²SCAN's. ε∞ is from our DFT code, by perturbation theory on a 3×3×3 mesh, with the cells as VASP had relaxed them. The ions' part of κ is VASP's, with Born charges from a finite field at one k-point. The spectrum is VASP's, of independent electrons on a 3×3×3 mesh, with the empty bands raised by HSE06's shift. Tauc's line is fitted where α is 30,000 to 200,000 per cm, and no gap is given where it ends well below the cells' lowest transitions. The index is at 633 nm, from our DFT code's ε∞, with that spectrum's dispersion.", "check_against_measurements": {"summary": "Against measurements on dense films and bulk glasses of oxides and oxynitrides, this method's mean error, and its root-mean-square error in a change, were: density 1% low and 5% (45 cases); Young's modulus 18% low and 21% (29 cases); index 1% high and 3% (34 cases); dielectric constant κ 3% low and 37% (76 cases); Tauc gap 13% low and 23% (31 cases, and 1 with no value). Over amorphous materials of all sorts, they were 1% high and 2% for 50 bond lengths, and 1% high and 13% for 53 coordination numbers. No formation energy or thermal conductivity was compared. Those cases had ε∞ from VASP's finite field at one k-point, so the index and κ with our DFT code's ε∞ haven't been compared with measurements.", "properties": {"density": {"bar": "met", "least_change_taken_as_resolved": "12%"}, "Young's modulus": {"bar": "missed, with an error in a change of 21% (23% among films), against a bar of 11% and 64% for predicting no change", "least_change_taken_as_resolved": "26%"}, "refractive index": {"bar": "missed, with an error in a change of 4.1% among films, against a bar of 3.5% and 19% for predicting no change", "least_change_taken_as_resolved": "7%"}, "dielectric constant κ": {"bar": "missed, with an error in a change of 37% (45% among films), against a bar of 15% and 90% for predicting no change", "least_change_taken_as_resolved": "57%"}, "mean bond length": {"bar": "missed, with an error in a change of 2.7% among films, against a bar of 2% and 22% for predicting no change", "least_change_taken_as_resolved": "4%"}, "mean coordination number": {"bar": "missed, with an error in a change of 13% (15% among films), against a bar of 10% and 69% for predicting no change", "least_change_taken_as_resolved": "17%"}}}, "atoms_in_the_cell": {"In": 12, "O": 60, "Sn": 14, "Zn": 14}, "density_g_per_cm3": 6.449, "youngs_modulus_gpa": 115.254, "mean_coordination": 5.225, "mean_bond_length_angstrom": 2.07, "formation_energy_ev_per_atom": -1.718, "static_dielectric_constant": 13.564, "refractive_index": 2.167, "bulk_modulus_gpa": 104.2, "shear_modulus_gpa": 43.801, "electronic_dielectric_constant": 4.399, "hse06_gap_between_levels_at_gamma_ev": 2.003, "failures": [], "structure_from_the_learned_potential": {"cubic_cell_side_angstrom": 10.812, "positions_angstrom": {"In": [[10.434, 9.384, 3.279], [1.791, 3.643, 4.235], [2.278, 4.431, 8.228], [6.071, 8.875, 2.885], [5.425, 5.91, 8.353], [9.949, 1.997, 7.957], [1.382, 9.881, 0.578], [6.251, 0.472, 7.194], [4.877, 0.034, 0.129], [0.318, 2.224, 1.685], [7.977, 9.986, 9.544], [4.456, 3.697, 5.798]], "O": [[0.517, 8.723, 9.897], [1.816, 7.744, 4.695], [5.92, 10.383, 9.108], [10.323, 6.331, 9.371], [1.61, 6.081, 7.141], [0.823, 0.784, 7.296], [0.828, 0.975, 0.066], [3.324, 1.015, 8.445], [6.2, 4.86, 10.018], [2.546, 6.313, 9.701], [9.806, 7.691, 4.391], [5.315, 2.149, 10.761], [1.537, 10.109, 2.645], [6.458, 9.974, 1.096], [4.641, 6.785, 6.511], [7.598, 1.797, 3.078], [7.92, 8.459, 6.999], [6.24, 3.187, 4.873], [5.086, 7.57, 9.514], [10.664, 8.119, 7.232], [4.315, 7.967, 3.834], [8.007, 1.238, 10.71], [5.092, 10.685, 3.467], [8.749, 3.515, 9.007], [8.221, 7.841, 9.581], [2.721, 8.711, 7.671], [9.009, 2.728, 6.16], [10.044, 10.466, 5.113], [8.566, 6.64, 1.381], [9.736, 5.64, 6.47], [8.625, 4.712, 3.611], [8.239, 9.698, 3.085], [2.051, 3.271, 2.157], [3.368, 9.242, 0.159], [0.3, 7.998, 1.69], [10.629, 2.706, 4.01], [5.177, 9.438, 6.579], [0.638, 3.24, 8.739], [2.901, 6.353, 1.805], [6.339, 5.702, 3.542], [2.738, 1.774, 4.392], [7.033, 8.002, 4.482], [3.487, 0.951, 1.46], [4.899, 4.043, 2.181], [10.543, 3.974, 0.799], [6.503, 2.397, 8.237], [2.987, 3.301, 10.047], [8.979, 0.154, 8.023], [9.221, 9.709, 0.427], [4.357, 4.228, 7.812], [0.581, 5.38, 4.115], [2.345, 3.197, 6.4], [4.696, 1.529, 6.175], [3.476, 4.941, 4.462], [5.422, 7.101, 1.443], [2.755, 10.209, 5.3], [7.474, 0.423, 5.473], [7.598, 3.964, 1.19], [7.27, 5.662, 7.399], [9.943, 0.715, 2.52]], "Sn": [[3.504, 8.343, 5.729], [9.148, 1.378, 4.517], [1.365, 7.51, 8.558], [7.153, 3.023, 10.212], [4.453, 6.041, 3.105], [3.142, 0.138, 3.393], [0.354, 6.782, 5.622], [8.857, 6.906, 7.842], [6.827, 3.812, 3.059], [8.153, 0.244, 1.629], [9.753, 7.753, 0.151], [2.669, 1.108, 6.462], [3.68, 2.96, 1.063], [3.786, 7.263, 0.2]], "Zn": [[6.874, 6.018, 0.582], [4.524, 9.067, 8.404], [1.785, 1.695, 9.425], [10.488, 10.05, 7.026], [1.34, 6.784, 2.871], [10.318, 4.423, 9.803], [8.195, 6.659, 3.74], [6.289, 7.72, 6.207], [9.78, 4.245, 5.058], [5.963, 1.229, 4.479], [8.266, 9.345, 5.242], [4.559, 2.504, 8.833], [7.632, 3.755, 7.234], [9.356, 4.875, 1.843]]}}, "structure_relaxed_by_dft": {"cubic_cell_side_angstrom": 10.816, "positions_angstrom": {"In": [[10.444, 9.388, 3.291], [1.789, 3.645, 4.239], [2.277, 4.433, 8.233], [6.083, 8.882, 2.889], [5.429, 5.916, 8.353], [9.946, 1.995, 7.966], [1.379, 9.886, 0.58], [6.238, 0.475, 7.193], [4.882, 0.04, 0.128], [0.324, 2.223, 1.693], [7.971, 9.982, 9.541], [4.466, 3.709, 5.804]], "O": [[0.524, 8.719, 9.91], [1.822, 7.742, 4.698], [5.92, 10.39, 9.111], [10.332, 6.329, 9.378], [1.607, 6.08, 7.142], [0.818, 0.785, 7.295], [0.827, 0.975, 0.067], [3.333, 1.009, 8.446], [6.192, 4.869, 10.026], [2.555, 6.319, 9.703], [9.814, 7.7, 4.401], [5.317, 2.151, 10.771], [1.538, 10.11, 2.647], [6.458, 9.983, 1.1], [4.648, 6.779, 6.504], [7.599, 1.799, 3.078], [7.932, 8.461, 7.01], [6.256, 3.202, 4.882], [5.093, 7.577, 9.513], [10.669, 8.118, 7.236], [4.314, 7.978, 3.831], [7.999, 1.238, 10.709], [5.097, 10.694, 3.465], [8.751, 3.509, 9.018], [8.226, 7.837, 9.589], [2.721, 8.706, 7.674], [9.008, 2.723, 6.169], [10.049, 10.477, 5.118], [8.577, 6.648, 1.385], [9.734, 5.649, 6.465], [8.634, 4.716, 3.609], [8.245, 9.701, 3.083], [2.06, 3.269, 2.162], [3.372, 9.249, 0.163], [0.293, 7.998, 1.698], [10.635, 2.702, 4.02], [5.177, 9.445, 6.577], [0.634, 3.238, 8.737], [2.905, 6.356, 1.794], [6.344, 5.708, 3.534], [2.715, 1.765, 4.391], [7.033, 8.008, 4.491], [3.49, 0.948, 1.466], [4.906, 4.032, 2.188], [10.561, 3.972, 0.805], [6.499, 2.393, 8.24], [2.988, 3.305, 10.049], [8.983, 0.149, 8.029], [9.228, 9.717, 0.42], [4.358, 4.235, 7.817], [0.584, 5.38, 4.117], [2.348, 3.202, 6.402], [4.695, 1.538, 6.167], [3.481, 4.939, 4.456], [5.427, 7.116, 1.443], [2.766, 10.212, 5.306], [7.47, 0.428, 5.476], [7.607, 3.965, 1.186], [7.279, 5.657, 7.412], [9.949, 0.714, 2.516]], "Sn": [[3.508, 8.345, 5.733], [9.144, 1.381, 4.524], [1.365, 7.511, 8.562], [7.148, 3.029, 10.216], [4.455, 6.05, 3.105], [3.143, 0.133, 3.397], [0.358, 6.782, 5.623], [8.862, 6.902, 7.851], [6.837, 3.818, 3.058], [8.162, 0.244, 1.622], [9.759, 7.758, 0.153], [2.668, 1.108, 6.464], [3.684, 2.958, 1.062], [3.798, 7.273, 0.196]], "Zn": [[6.884, 6.027, 0.585], [4.518, 9.086, 8.412], [1.782, 1.689, 9.424], [10.485, 10.047, 7.03], [1.337, 6.778, 2.86], [10.322, 4.419, 9.812], [8.204, 6.666, 3.751], [6.294, 7.736, 6.221], [9.781, 4.243, 5.067], [5.964, 1.244, 4.471], [8.264, 9.355, 5.247], [4.556, 2.514, 8.84], [7.623, 3.742, 7.228], [9.366, 4.879, 1.839]]}}, "run_times": ["r²SCAN response to a field in our DFT code, 4 runs (100 atoms): 30 to 35 s each on one H100."]}